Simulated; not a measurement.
{"material": "amorphous SiO₂/largely crystalline HfO₂ with an oxide layer of 50% Ag and 50% Ge", "family": "dipole layers between amorphous silica and largely crystalline hafnia", "design": {"dopant": "Ag", "codopant": "Ge", "share": 50}, "added_cations_1e14_per_cm2": {"Ag": 3.63, "Ge": 3.63}, "method": "Learned potentials made this structure. NEP89 quenched the two films, and PET-MAD relaxed them, and then, with every mass set to 25 u, melted the middle of the stack at 5000 K, held it at 3200 K for 4.5 ps, cooled it to 1400 K in 9 ps and then to 100 K, and relaxed it. r²SCAN at 500 eV (PAW, Γ point, dipole correction) then relaxed it for up to 12 steps, towards 0.12 eV/Å. Atoms tagged 0 stayed where the potentials put them, and those tagged 2 moved as one body. The undoped stacks' and crystalline oxides' values were calculated beforehand in the DFT code, with the same PAW files. A threshold shift is the vacuum step of a blank, which is the same stack with a layer of HfO₂, less this stack's.", "check_against_measurements": "This method missed its check: for six elements, differences between mean shifts were 0.32 V off, where 0.25 was allowed and predicting no change gives 0.44. That supports a large change's direction, and not its size. The other quantities are unchecked. No measured shift was compared for Ag. No measured shift was compared for Ge.", "limits": "There is no silicon channel, gate metal or fixed charge, and the layer was put at the interface by hand. The potentials have no explicit long-range electrostatics. PET-MAD's energies favour large dipoles more than r²SCAN's do, so it probably exaggerates differences between layers. The slab's free faces can set its gap. The melt's height is fixed by an assumed volume for each oxide, which the added thickness mostly repeats.", "note": "This is one small glass. Its step scatters from glass to glass by 0.6 to 1.2 V, depending on the layer, so only the mean of many is a prediction. A state's shares are as the DFT code divides it among the atoms, and another division would give other shares.", "zero_of_the_shifts": "The blank only adds HfO₂ to HfO₂, which should shift nothing, yet its vacuum step lies 0.26 ± 0.05 V from that of the stack with no layer, for an unknown cause. So the zero of these shifts is unsure by about that much, and those from the blank were mostly more negative than the measured ones.", "threshold_shift_of_all_cells_V": {"mean": -0.768, "standard_error": 0.079, "cells": 123, "mean_from_the_stack_with_no_layer": -0.512}, "r2SCAN": {"vacuum_step_hafnia_less_silica_eV": -0.682, "slab_gap_eV": 2.932, "highest_filled_state_shares": {"O": 0.61, "Si": 0.0, "Hf": 0.03, "Ge": 0.01, "Ag": 0.36}, "lowest_empty_state_shares": {"O": 0.5, "Si": 0.02, "Hf": 0.08, "Ge": 0.08, "Ag": 0.31}, "threshold_shift_V": -0.335, "largest_force_left_eV_per_angstrom": 0.095, "dopants": {"Ag": {"effective_coordination_number": 3.85, "oxygen_bond_angstrom": 2.411, "share_of_its_oxygens_on_Si": 0.5, "share_of_its_oxygens_on_Hf": 0.56}, "Ge": {"effective_coordination_number": 4.11, "oxygen_bond_angstrom": 1.77, "share_of_its_oxygens_on_Si": 0.13, "share_of_its_oxygens_on_Hf": 0.8}}, "Si_O_Si_bridges": 46, "oxygens_on_one_Si": 5, "O_O_bonds": 0}, "structure_from_the_learned_potentials": {"cell_angstrom": [10.5, 10.5, 29.0], "elements": "O Si O O O Si Si Si Si O O Si O O O O Si O O O O O O Si O Si O O O O O Si O O O O Si O O Si O O Si O Si Si O O O Si Si Si Si O Si Si O Si O O O Si Si O O O O O O O O O O Hf O O O Hf Hf Hf O O O Hf O O O O Hf Hf Hf Hf O Hf Hf O O O O O Hf Hf O O O Hf Hf Hf O O O O O O O Hf O O O O O O O Hf O O Hf Hf Hf O O Hf O O O O Hf O O O O O O Hf O O Ge O Ge Ge O O O Ag O Ag Ge O O O Ag Ag", "tags": "100111011111110000011000110101110111101010111000010100011101000001110001222211122121211111112122112221212221222211121112211212122111221122112212111111111111111111", "positions_angstrom": [[4.485, 9.796, 12.138], [4.524, 10.298, 5.959], [1.972, 4.996, 6.505], [3.155, 10.42, 9.887], [2.918, 6.146, 10.754], [3.266, 3.068, 11.82], [3.104, 3.962, 7.075], [1.766, 4.209, 14.034], [5.877, 9.402, 11.381], [0.872, 8.346, 10.604], [9.624, 7.993, 16.108], [0.863, 8.961, 12.165], [2.894, 3.231, 13.373], [7.359, 2.99, 10.607], [4.598, 0.019, 7.597], [3.506, 0.895, 5.296], [0.924, 6.164, 6.97], [7.426, 4.479, 6.352], [9.435, 8.549, 8.669], [3.832, 6.657, 16.106], [7.093, 10.461, 11.707], [1.912, 10.171, 6.901], [0.801, 6.593, 8.539], [9.848, 1.529, 6.303], [2.425, 8.04, 12.535], [8.392, 5.82, 11.465], [3.828, 8.836, 5.735], [9.247, 1.643, 11.92], [4.62, 3.964, 6.408], [2.15, 4.36, 15.591], [7.708, 2.843, 13.413], [10.399, 7.546, 9.591], [3.237, 8.404, 8.254], [0.301, 3.53, 13.999], [7.593, 6.126, 12.877], [4.562, 6.381, 12.859], [3.209, 0.104, 11.486], [7.57, 10.186, 7.552], [9.146, 4.402, 11.774], [2.565, 8.672, 6.779], [9.726, 9.598, 12.011], [9.697, 3.078, 6.71], [8.337, 2.991, 11.923], [6.35, 8.069, 12.111], [6.106, 6.87, 13.169], [2.15, 1.126, 6.179], [9.974, 0.565, 7.616], [9.91, 5.659, 6.586], [6.497, 2.114, 6.939], [3.179, 4.672, 10.133], [7.138, 0.727, 6.369], [8.727, 0.182, 11.419], [8.919, 4.444, 7.058], [8.658, 4.427, 8.676], [4.135, 9.626, 8.882], [7.306, 4.262, 9.578], [5.46, 9.24, 9.803], [2.996, 6.545, 12.35], [6.092, 4.233, 8.554], [1.764, 10.377, 12.15], [2.488, 2.455, 7.075], [8.942, 10.105, 8.434], [6.124, 3.7, 7.011], [1.508, 7.546, 6.296], [8.492, 1.073, 5.524], [7.144, 5.602, 10.453], [8.731, 0.306, 9.829], [9.444, 6.756, 10.683], [3.309, 4.565, 8.54], [6.03, 0.002, 5.423], [0.724, 1.404, 5.446], [4.389, 4.039, 11.099], [3.571, 2.947, 21.886], [5.321, 4.064, 22.168], [0.074, 5.474, 21.686], [5.314, 5.435, 23.636], [3.471, 4.639, 17.984], [7.287, 1.17, 19.718], [7.031, 5.132, 19.414], [7.074, 1.481, 23.277], [7.072, 0.224, 21.695], [10.499, 2.48, 16.782], [1.82, 0.185, 23.649], [3.655, 3.288, 19.366], [7.068, 8.198, 21.878], [6.787, 8.378, 17.016], [10.266, 0.439, 15.069], [8.519, 9.583, 20.036], [10.013, 6.893, 17.81], [3.833, 0.069, 19.555], [6.821, 3.108, 16.754], [9.28, 2.584, 14.874], [3.559, 5.475, 21.686], [6.822, 10.18, 16.041], [8.825, 4.063, 22.17], [8.818, 5.437, 23.637], [1.704, 3.529, 19.931], [5.154, 1.607, 19.808], [8.826, 0.185, 23.647], [5.322, 0.186, 23.65], [5.319, 9.316, 22.177], [10.324, 3.37, 19.085], [3.568, 0.223, 21.693], [6.215, 7.011, 14.772], [0.074, 2.948, 21.888], [3.565, 6.726, 23.271], [1.822, 4.065, 22.174], [0.009, 10.12, 19.524], [0.073, 0.225, 21.689], [0.067, 8.199, 21.881], [5.325, 2.628, 23.697], [1.814, 7.878, 23.701], [5.025, 0.1, 15.265], [7.028, 0.046, 18.126], [5.4, 9.367, 20.057], [3.573, 1.478, 23.277], [5.731, 6.865, 18.857], [7.74, 1.489, 15.898], [8.795, 4.204, 20.094], [1.824, 2.627, 23.704], [5.319, 7.875, 23.699], [10.156, 4.912, 17.95], [4.193, 9.982, 17.597], [7.066, 6.728, 23.266], [0.082, 8.214, 19.052], [7.064, 5.474, 21.682], [5.67, 6.722, 16.76], [8.819, 9.316, 22.173], [0.073, 1.476, 23.277], [8.01, 9.538, 14.581], [7.24, 2.938, 18.634], [6.974, 8.479, 19.063], [7.075, 2.949, 21.883], [8.815, 7.878, 23.698], [9.406, 1.499, 19.404], [3.808, 1.578, 11.751], [1.817, 9.316, 22.174], [3.567, 8.198, 21.887], [2.444, 0.936, 15.669], [8.234, 6.819, 18.943], [1.818, 5.436, 23.648], [8.823, 2.628, 23.704], [6.509, 5.032, 17.304], [0.067, 6.73, 23.271], [4.989, 2.393, 16.558], [3.068, 1.638, 18.277], [0.845, 1.007, 16.412], [5.324, 4.252, 20.061], [2.645, 5.532, 16.755], [9.71, 9.198, 14.799], [2.098, 3.558, 10.762], [1.462, 6.698, 17.2], [0.427, 8.503, 13.756], [2.467, 8.618, 17.378], [1.964, 9.856, 20.049], [3.284, 9.066, 14.474], [3.935, 0.987, 16.632], [1.976, 5.6, 13.217], [8.35, 4.029, 15.741], [0.665, 10.348, 17.646], [8.603, 6.146, 15.161], [5.834, 1.479, 13.528]]}, "structure_after_r2SCAN": {"cell_angstrom": [10.5, 10.5, 29.0], "elements": "O Si O O O Si Si Si Si O O Si O O O O Si O O O O O O Si O Si O O O O O Si O O O O Si O O Si O O Si O Si Si O O O Si Si Si Si O Si Si O Si O O O Si Si O O O O O O O O O O Hf O O O Hf Hf Hf O O O Hf O O O O Hf Hf Hf Hf O Hf Hf O O O O O Hf Hf O O O Hf Hf Hf O O O O O O O Hf O O O O O O O Hf O O Hf Hf Hf O O Hf O O O O Hf O O O O O O Hf O O Ge O Ge Ge O O O Ag O Ag Ge O O O Ag Ag", "tags": "100111011111110000011000110101110111101010111000010100011101000001110001222211122121211111112122112221212221222211121112211212122111221122112212111111111111111111", "positions_angstrom": [[4.519, 9.986, 12.112], [4.524, 10.298, 5.959], [1.972, 4.996, 6.505], [3.18, 10.486, 9.856], [3.039, 6.332, 10.647], [3.272, 3.25, 11.828], [3.104, 3.962, 7.075], [1.813, 4.487, 13.954], [5.899, 9.552, 11.356], [0.869, 8.435, 10.585], [9.648, 8.433, 16.047], [0.906, 9.114, 12.124], [2.987, 3.492, 13.39], [7.338, 3.044, 10.587], [4.598, 0.019, 7.597], [3.506, 0.895, 5.296], [0.924, 6.164, 6.97], [7.426, 4.479, 6.352], [9.435, 8.549, 8.669], [3.796, 7.141, 15.888], [7.098, 10.628, 11.658], [1.912, 10.171, 6.901], [0.801, 6.593, 8.539], [9.848, 1.529, 6.303], [2.487, 8.243, 12.441], [8.389, 5.903, 11.428], [3.828, 8.836, 5.735], [9.288, 1.748, 11.846], [4.62, 3.964, 6.408], [2.108, 4.796, 15.506], [7.73, 2.99, 13.337], [10.422, 7.586, 9.587], [3.237, 8.404, 8.254], [0.37, 3.789, 13.873], [7.594, 6.237, 12.825], [4.61, 6.57, 12.798], [3.218, 0.246, 11.445], [7.57, 10.186, 7.552], [9.152, 4.487, 11.692], [2.565, 8.672, 6.779], [9.732, 9.698, 12.007], [9.697, 3.078, 6.71], [8.36, 3.075, 11.858], [6.423, 8.245, 12.091], [6.153, 7.042, 13.127], [2.15, 1.126, 6.179], [9.974, 0.565, 7.616], [9.91, 5.659, 6.586], [6.497, 2.114, 6.939], [3.21, 4.814, 10.115], [7.138, 0.727, 6.369], [8.738, 0.283, 11.4], [8.919, 4.444, 7.058], [8.658, 4.427, 8.676], [4.135, 9.626, 8.882], [7.302, 4.313, 9.566], [5.461, 9.274, 9.798], [3.066, 6.757, 12.242], [6.092, 4.233, 8.554], [1.754, 10.548, 12.068], [2.488, 2.455, 7.075], [8.942, 10.105, 8.434], [6.124, 3.7, 7.011], [1.508, 7.546, 6.296], [8.492, 1.073, 5.524], [7.154, 5.679, 10.401], [8.753, 0.331, 9.812], [9.462, 6.83, 10.679], [3.309, 4.565, 8.54], [6.03, 0.002, 5.423], [0.724, 1.404, 5.446], [4.416, 4.168, 11.072], [3.569, 3.544, 21.743], [5.319, 4.661, 22.025], [0.072, 6.071, 21.543], [5.312, 6.032, 23.494], [3.634, 5.165, 17.775], [7.285, 1.672, 19.56], [7.045, 5.632, 19.264], [7.072, 2.078, 23.134], [7.07, 0.821, 21.552], [10.537, 2.912, 16.628], [1.818, 0.781, 23.506], [3.682, 3.833, 19.214], [7.067, 8.795, 21.735], [6.732, 8.83, 16.878], [10.337, 0.812, 14.945], [8.5, 10.126, 19.891], [10.016, 7.362, 17.745], [3.827, 0.624, 19.421], [6.835, 3.595, 16.603], [9.311, 2.96, 14.81], [3.558, 6.072, 21.543], [6.877, 10.625, 15.914], [8.823, 4.659, 22.027], [8.816, 6.034, 23.494], [1.729, 4.106, 19.754], [5.158, 2.156, 19.654], [8.825, 0.782, 23.504], [5.32, 0.782, 23.507], [5.317, 9.912, 22.034], [10.32, 3.872, 18.979], [3.566, 0.82, 21.55], [6.264, 7.272, 14.711], [0.072, 3.544, 21.745], [3.563, 7.323, 23.128], [1.82, 4.662, 22.031], [0.011, 10.63, 19.395], [0.071, 0.822, 21.546], [0.066, 8.796, 21.738], [5.323, 3.224, 23.554], [1.812, 8.475, 23.558], [5.068, 0.484, 15.168], [7.011, 0.511, 17.986], [5.401, 9.932, 19.914], [3.571, 2.075, 23.134], [5.715, 7.37, 18.752], [7.799, 1.931, 15.878], [8.796, 4.731, 19.966], [1.822, 3.224, 23.561], [5.317, 8.472, 23.556], [10.068, 5.355, 17.793], [4.149, 10.447, 17.491], [7.064, 7.325, 23.123], [0.077, 8.726, 18.941], [7.062, 6.07, 21.539], [5.616, 7.179, 16.684], [8.818, 9.912, 22.03], [0.072, 2.073, 23.134], [8.086, 9.945, 14.48], [7.249, 3.438, 18.484], [6.951, 8.996, 18.932], [7.074, 3.546, 21.74], [8.813, 8.474, 23.555], [9.403, 2.013, 19.241], [3.743, 1.742, 11.714], [1.815, 9.912, 22.031], [3.565, 8.795, 21.744], [2.491, 1.371, 15.517], [8.226, 7.338, 18.822], [1.816, 6.032, 23.505], [8.821, 3.225, 23.561], [6.563, 5.533, 17.164], [0.065, 7.326, 23.128], [5.033, 2.835, 16.349], [3.103, 2.178, 18.102], [0.909, 1.449, 16.269], [5.334, 4.797, 19.919], [2.656, 5.998, 16.609], [9.786, 9.587, 14.693], [2.092, 3.786, 10.808], [1.494, 7.102, 17.222], [0.53, 8.774, 13.76], [2.433, 9.065, 17.334], [1.962, 10.407, 19.916], [3.356, 9.222, 14.515], [3.97, 1.438, 16.486], [2.012, 5.824, 13.062], [8.34, 4.459, 15.522], [0.706, 10.83, 17.532], [8.699, 6.582, 15.104], [5.792, 1.778, 13.392]]}, "run_times": ["melt and quench of 2 cells with the learned potential PET-MAD, 64 runs (162 atoms): 2,078 to 6,622 s each on 4 vCPUs (AMD EPYC, Intel Xeon).", "r²SCAN relaxation, 127 runs (162 atoms): 109 to 910 s each on 16 vCPUs (AMD EPYC, Intel Xeon).", "HSE06 single point, 3 runs (162 atoms): 580 to 706 s each on 16 vCPUs (AMD EPYC)."]}